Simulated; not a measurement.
{"formula": "RbK2Zn2F7", "space_group": "I4/mmm", "property": "lattice thermal conductivity", "of": {"temperature_K": 300}, "method": {"name": "the phonons' Boltzmann equation with three-phonon, four-phonon and isotope scattering, and wave-like tunnelling between branches, on forces from r²SCAN", "program": "The DFT code, phono3py 4.13 and FourPhonon 1.3, with our own scripts for the force constants", "known_error": "In our test of r²SCAN near 300 K on 7 crystals with such strongly damped phonons, it was typically a factor of 1.4 from the measured value, and mostly too low."}, "notes": ["The crystal is taken as perfectly ordered, and any mixing of its elements on one kind of site, as in a solid solution, would usually lower the conductivity, and greatly if their masses differ widely.", "The conductivity is a mean over directions, for the perfect lattice as it is at 0 K, whether or not that survives to this temperature.", "The force constants were fitted to the forces in 76 randomly displaced supercells, with Born charges found by perturbation theory with r²SCAN.", "The strongest bonds set the cubic forces' share, which says little of a loosely held atom.", "The carriers' medians are weighted by the heat that each mode carries, and that of the free path needn't be the product of the other two. These medians follow whichever modes still carry the heat, so more scattering can raise them.", "Branches are counted from the lowest at each wavevector.", "The phonons' mesh has 726 wavevectors, and a listed mode's share of the heat is that of all its equivalent wavevectors together. The modes nearest Γ also stand for the longer waves that the mesh misses, so their shares, and those of the lowest frequencies, depend on the mesh. The four-phonon rates are sampled at random, so the lifetime and share of a mode that is scattered mostly that way can be far off.", "Tunnelling between branches is in the conductivity, and is left out of the shares of the heat and of the medians.", "An element's sites are numbered in the order in which the structure lists them.", "Wavevectors q are in the reciprocal axes of the conventional cell.", "The remaining notes are on the crystal's structure and ground state.", "The gap of a halide in r²SCAN is typically 25 to 35% too narrow, by our tests."], "caution": "Some of these results are doubtful; see the notes after them.", "structure": {"cell": {"a": 4.079, "c": 21.226}, "sites": [["Rb", "2a", 0, 0, 0], ["K", "4e", 0, 0, 0.1851], ["Zn", "4e", 0, 0, 0.4023], ["F", "2b", 0, 0, 0.5], ["F", "4e", 0, 0, 0.308], ["F", "8g", 0, 0.5, 0.0975]], "relaxed_in": "r²SCAN", "starting_structure": "a calculated one, made by putting other elements into a structure from the Materials Project or the Crystallography Open Database and relaxing it with the learned potential PET-OMat"}, "values": {"conductivity_W_per_m_K": 2.1, "conductivity_by_axis_W_per_m_K": {"a": 2.4, "b": 2.4, "c": 1.4}, "isotopically_pure_conductivity_W_per_m_K": 2.1, "conductivity_in_100_nm_grains_W_per_m_K": 1.8, "conductivity_by_axis_within_one_100_nm_grain_W_per_m_K": {"a": 2.1, "b": 2.1, "c": 1.1}, "frequency_below_which_heat_is_carried_in_100_nm_grains_cm-1": {"50%": 69, "90%": 243}, "percent_of_heat_by_the_lowest_three_branches_in_100_nm_grains": 60, "lattice_thermal_diffusivity_mm2_per_s": 0.82, "isochoric_heat_capacity_MJ_per_m3_K": 2.56, "heat_carriers": {"median_free_path_nm": 11, "median_speed_km_per_s": 2.4, "median_lifetime_ps": 4.6, "percent_of_heat_capacity_that_carries_half_the_heat": 1.0}, "frequency_below_which_heat_is_carried_cm-1": {"50%": 55, "90%": 224}, "percent_of_heat_by_frequency_cm-1": {"0 to 50": 44, "50 to 100": 30, "100 to 150": 7, "150 to 200": 6, "200 to 250": 5, "250 to 300": 2, "300 to 350": 2, "over 350": 4}, "percent_of_heat_by_branch": {"1": 24, "2": 22, "3": 21, "4": 3, "5": 3, "6": 1, "7 to 36": 26}, "modes_that_carry_the_most_heat": [{"branch": 3, "at": "q = (1/11, 0, 1/3)", "equivalent_wavevectors": 8, "frequency_cm-1": 44, "speed_km_per_s": 4.4, "lifetime_ps": 10, "percent_of_heat": 4.9}, {"branch": 3, "at": "q = (1/11, 0, 0)", "equivalent_wavevectors": 4, "frequency_cm-1": 38, "speed_km_per_s": 4.9, "lifetime_ps": 11, "percent_of_heat": 4.1}, {"branch": 1, "at": "q = (1/11, 0, 0)", "equivalent_wavevectors": 4, "frequency_cm-1": 18, "speed_km_per_s": 2.5, "lifetime_ps": 35, "percent_of_heat": 3.5}, {"branch": 2, "at": "q = (0, 0, 1/3)", "equivalent_wavevectors": 2, "frequency_cm-1": 13, "speed_km_per_s": 2.3, "lifetime_ps": 100, "percent_of_heat": 2.7}, {"branch": 1, "at": "q = (0, 0, 1/3)", "equivalent_wavevectors": 2, "frequency_cm-1": 13, "speed_km_per_s": 2.3, "lifetime_ps": 100, "percent_of_heat": 2.7}, {"branch": 3, "at": "q = (1/11, 1/11, 1/3)", "equivalent_wavevectors": 8, "frequency_cm-1": 55, "speed_km_per_s": 4.2, "lifetime_ps": 6.4, "percent_of_heat": 2.4}, {"branch": 1, "at": "q = (1/11, 0, 1/3)", "equivalent_wavevectors": 8, "frequency_cm-1": 24, "speed_km_per_s": 2.6, "lifetime_ps": 14, "percent_of_heat": 2.4}, {"branch": 2, "at": "q = (1/11, 0, 1/3)", "equivalent_wavevectors": 8, "frequency_cm-1": 24, "speed_km_per_s": 2.7, "lifetime_ps": 12, "percent_of_heat": 2.2}], "heat_capacity_weighted_anharmonic_linewidth_percent_of_frequency": 6.0, "that_linewidth_without_four_phonon_scattering_percent": 3.9, "cubic_forces_at_classical_thermal_displacements_percent_of_harmonic": 25, "four_phonon_percent_of_heat_carrying_phonons_scattering": 16, "tunnelling_percent_of_conductivity": 18}, "ground_state": {"method": "r²SCAN", "program": "dft", "energy_above_hull_meV_per_atom": 3, "magnetic_order": "none"}, "notes_on_the_results": {"notes": ["The conductivity would be 21% higher without four-phonon scattering, and unchanged in the relaxation-time approximation.", "Our own correction for the longest sound waves, which phono3py's mesh samples poorly, gives 10% of the conductivity.", "The grains' walls are taken to scatter every phonon. The conductivity in grains includes 0.38 W/(m K) of tunnelling, which was calculated again with the walls' scattering added to the modes' widths. The values by axis within one grain include tunnelling.", "Tunnelling isn't calculated again for the mean values without four-phonon scattering and with one isotope of each element, but is held at 0.38 W/(m K).", "By the fitted force constants, the lowest optical mode at Γ is 68 cm⁻¹, moving the atoms mostly perpendicular to c, with 37% of its kinetic energy on Zn, 33% on K and 29% on F (20% on F3); and the lowest mode of the waves that double the cell, at the zone-boundary point q = (0, 0, 1), is 29 cm⁻¹, moving the atoms mostly perpendicular to c, with 32% of its kinetic energy on Zn, 30% on F (19% on F3), 26% on Rb and 12% on K. Under 40 cm⁻¹ the fit can be off by tens of cm⁻¹, and can hide a weak instability. A mode can be low because its atoms are heavy, so these shares needn't show which atom is held most loosely.", "At 300 K its phonons are strongly damped. Heat then also shifts their frequencies, which is left out, and can change the value by a third or more.", "A separate calculation of its harmonic spectrum, by frozen waves, found no imaginary mode at its own wavevectors."]}, "run_times": {"this_property": ["Drawing of randomly displaced supercells: 1 s on 4 vCPUs (AMD EPYC).", "r²SCAN single point, 38 runs: from 14 s (60 atoms, 3 k-points) to 41 s (36 atoms, 12 k-points) on 4 vCPUs (Intel Xeon), summing to 16 min.", "r²SCAN single point, 42 runs: from 5 s (60 atoms, 6 k-points) to 47 s (48 atoms, 12 k-points) on 16 vCPUs, summing to 8.7 min.", "r²SCAN DFPT permittivity and Born charges with their ground state (12 atoms, 64 k-points, further k-points of its own for the field's response): 10 s on 16 vCPUs (Intel Xeon).", "phono3py and FourPhonon, phonon Boltzmann transport with three-phonon scattering and randomly sampled four-phonon processes, after a fit of force constants to given forces (12 atoms, 726 three-phonon q-points): 4.0 min on 16 vCPUs (AMD EPYC).", "Together these used 4.5 vCPU-hours."]}}